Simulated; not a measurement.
{"formula": "V2O(PO4)", "space_group": "I4_1/amd", "property": "surface energy and work function", "of": {"face": "(1 0 1)", "terminations": ["half a plane of V, with O at 0.62 Å beneath it as cut", "half a plane of V, with O at 0.62 Å beneath it as cut"]}, "method": {"name": "r²SCAN on a slab", "program": "dft", "known_error": "In our r²SCAN tests on four faces of Fe and Ni, work functions were 0.25 to 1.0 eV too low, and Fe's mean surface energy matched measurement; other magnets' are untested."}, "notes": ["The slab was started in the crystal's magnetic order, and no other was tried at the face.", "The surface stress is rough: in our test on one face of a metal, it went from 0.8 to 1.9 N/m with the mesh and the thickness.", "The moments are sizes, for each element's outermost atoms, however deep those lie. Each is within a sphere whose radius is about 0.4 of its atom's shortest bond, so a change in that bond at the face changes the value by that alone.", "The cut leaves half of one plane on each side, and a face that ends in a whole plane can have very different values.", "The cut breaks 24.8 V–O (2.05 to 2.07 Å) bonds per nm², for the two new faces together.", "The slab's two sides end in the same planes, but their atoms may lie differently, so its energy and stress are their means, and any pair of numbers has one for each.", "The slab's atoms weren't shaken in DFT, so any distortion that orders the orbitals at the face may have been missed. In our tests with a U on six faces whose ions have a choice of orbitals, shaking lowered two surface energies, by 12 and 23%.", "The slab is bare and stoichiometric. A learned potential (PET-OMat) chose its cut and starting positions, from which r²SCAN relaxed it, with its middle held. A reconstruction may have been missed, and no other thickness was tried.", "The remaining notes are on the crystal's structure and ground state.", "Without a U, r²SCAN can turn an insulating oxide or halide with moments into a metal.", "r²SCAN can give a metal moments that are too large, or that the real one lacks, and can choose the wrong order."], "caution": "Some of these results are doubtful; see the notes after them.", "values": {"mean_surface_energy_J_per_m2": 1.77, "work_function_eV": [3.29, 3.34], "mean_tensile_surface_stress_averaged_over_directions_N_per_m": -0.5, "outer_atoms_move_out_from_slab_middle_A": [{"V": {"least": -0.63, "greatest": -0.32}}, {"V": {"least": -0.68, "greatest": -0.29}}], "moment_within_spheres_of_topmost_atoms_μB": [{"V": {"least": 1.35, "greatest": 2.06}}, {"V": {"least": 1.37, "greatest": 2.05}}], "their_moment_within_spheres_in_the_crystal_μB": [{"V": 1.91}, {"V": 1.91}]}, "structure": {"origin_choice": 2, "cell": {"a": 5.391, "c": 12.352}, "sites": [["V", "8c", 0, 0, 0], ["P", "4b", 0, 0.25, 0.375], ["O", "4a", 0, 0.75, 0.125], ["O", "16h", 0, 0.0114, 0.3074]], "relaxed_in": "r²SCAN", "starting_structure": "a calculated one from the Materials Project", "slab": {"atoms": 96, "thickness_A": 14.8, "surface_cell": {"a": 7.26, "b": 10.53, "gamma": 108.0}}}, "ground_state": {"method": "r²SCAN", "program": "dft", "energy_above_hull_meV_per_atom": 0, "magnetic_order": "ferromagnetic"}, "notes_on_the_results": {"notes": ["In r²SCAN+U (U = 1 eV on V) the crystal is a metal. Here it's relaxed and cut without the U, which our slabs keep only for closed shells, or for magnets with a clear gap. The slab's d or f electrons may still have settled in other orbitals than the crystal's, which isn't checked directly.", "Another cut of this face gives 1.75 J/m², as the mean of its two sides.", "Another cut of this face gives 1.81 J/m²."]}, "run_times": {"this_property": ["The learned potential PET-OMat, first guess at the structure, which DFT may not use (16 atoms): 13 s on 4 vCPUs (AMD EPYC).", "The learned potential PET-OMat, screening and relaxations of candidate slabs, 3 runs (at most 96 atoms): from 3.3 min (1 face) to 11 min (12 faces) on 16 vCPUs (AMD EPYC), summing to 20 min.", "r²SCAN relaxation in a fixed cell, 7 runs (spin-polarised, cell with vacuum): from 2.6 min (48 atoms, 25 k-points, 10 steps) to 19 min (96 atoms, 20 k-points, 12 steps) on 16 vCPUs (AMD EPYC), summing to 48 min.", "r²SCAN single point, 12 runs (spin-polarised): from 46 s (16 atoms, 1,088 k-points) to 9.2 min (96 atoms, 55 k-points, cell with vacuum) on 16 vCPUs (AMD EPYC), summing to 40 min.", "r²SCAN single point (96 atoms, 48 k-points, spin-polarised, cell with vacuum): 7.4 min on 32 vCPUs (AMD EPYC).", "Together these used 33 vCPU-hours.", "These runs were for 7 cuts of its faces together."]}}